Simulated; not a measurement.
{"formula": "CrFe2Ni9", "space_group": "P4/mmm", "property": "optical response and colour of a metal", "method": {"name": "r²SCAN", "program": "dft", "known_error": "In our tests on 21 metals, its reflectance near 633 nm missed the measured one by 4 percentage points in the median, but by 19 to 28 in copper, TiN and AuAl₂, and in an earlier test by 38 in VN."}, "notes": ["The spectrum is that of independent particles, without local fields or spin–orbit coupling. The free electrons' damping isn't calculated, but taken as 0.1 eV. The transitions between bands are smeared by 0.1 eV, and their lifetimes, which would smooth peaks and dips, are left out.", "A reflectance is a flat surface's at normal incidence, and the colour is that of its mirror reflection in daylight. They and ε are means over polarisations. The film is free-standing and has that mean ε, and the sunlight is AM1.5G. The sphere is far smaller than the wavelength, and a value for a range is a mean over photon energy.", "These are the figures of the magnetic order that is given, and can change much with that order. The plasma energy and colour can be far off if the moments are false.", "The lowest plasmon is taken as the first energy at which ε₁ rises through zero with an ε₂ under 2, or under 5 if that zero is sharp. The strongest peak of energy loss can lie far higher. Over 8 eV ε₁ often grazes zero, so the plasmon can be many eV wide, and another zero could have counted. Its energy hasn't been tested against measurement.", "The remaining notes are on the crystal's structure and ground state.", "r²SCAN puts the magnetic metals Cr, Fe and Co too low in energy beside many of their compounds, so one that has been made can seem unstable, most of all where that element is among its competing phases.", "r²SCAN can give a metal moments that are too large, or that the real one lacks, and can choose the wrong order."], "values": {"unscreened_plasma_energy_of_free_electrons_eV": 4.12, "least_unscreened_plasma_energy_over_polarisations_eV": 3.83, "polarisation_of_plasmon_and_onset": "across c", "lowest_plasmon_eV": 11.49, "interband_onset_eV": null, "reflectance_percent": {"450 nm": 65, "550 nm": 67, "633 nm": 69, "650 nm": 69}, "permittivity_at_633_nm": {"ε1": -12, "ε2": 35}, "interband_ε2": {"0.5 eV": 54, "0.75 eV": 70, "1 eV": 40, "1.25 eV": 45, "1.5 eV": 43, "2 eV": 32, "3 eV": 16, "5 eV": 5.1}, "plasmonic_quality_−ε1/ε2_at_633_nm": 0.36, "colour_CIELAB": {"L*": 85, "a*": 1, "b*": 2, "C*": 2}, "sunlight_absorbed_by_an_opaque_piece_percent": 33, "daylight_through_a_10_nm_film_percent": 14, "width_of_hyperbolic_range_eV": 0.0, "absorption_of_a_small_sphere_in_water_um2_per_um3": {"400 to 700 nm": 11, "700 to 1350 nm": 3.3}, "mean_interband_ε2_from_800_to_2500_nm": 51}, "structure": {"cell": {"a": 3.527, "c": 10.562}, "sites": [["Cr", "1a", 0, 0, 0], ["Fe", "2g", 0, 0, 0.3336], ["Ni", "1c", 0.5, 0.5, 0], ["Ni", "2e", 0, 0.5, 0.5], ["Ni", "2h", 0.5, 0.5, 0.3352], ["Ni", "4i", 0, 0.5, 0.1708]], "relaxed_in": "r²SCAN", "starting_structure": "a calculated one from the Alexandria database"}, "ground_state": {"method": "r²SCAN", "program": "dft", "energy_above_hull_meV_per_atom": 11, "magnetic_order": "ferromagnetic"}, "notes_on_the_results": {"notes": ["The free electrons' plasma energy is 4.12 eV (4.3 across c and 3.8 along c). The plasmon is given for light polarised across c, where the crystal conducts best. That polarisation's ε₁ first rises through zero at 1.06 eV, but with an ε₂ of 39 that is too damped to count as a plasmon. The lowest zero that is sharp, or has little loss, is the plasmon at 11.49 eV.", "For light polarised across c, the ε₂ of the transitions between bands is already over 1 at 0.3 eV, the lowest energy that is looked at, so no onset is given. A clear window, in which it stays under 1 just above the plasmon, is looked for only where the plasmon lies under 5 eV.", "The absorption of a small sphere of it in water has no strong, clear peak between 0.5 and 5 eV, but rises to 103 μm² per μm³ by 5 eV. The sphere's plasmon needs ε₁ near −3.5 and a small ε₂.", "From 1.39 eV to 1.62 eV, ε₁ is negative for one polarisation and positive for another, and that is the widest of several such stretches. But to count as hyperbolic it has to be larger in size than ε₂ in both, and no such range is 0.05 eV wide. Within that stretch it comes nearest at 1.48 eV, where ε is −2.2 + 44i across c and 2.2 + 45i along c."]}, "run_times": {"this_property": ["r²SCAN single point with independent-particle optics (12 atoms, 726 k-points, 363-point k-mesh for the optics, 217 bands, k·p interpolation between the k-points, spin-polarised): 97 s on 16 vCPUs (AMD EPYC)."]}}